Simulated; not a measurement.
{"formula": "TlBi2InO6", "space_group": "R3", "property": "effective masses", "method": {"name": "r²SCAN without spin–orbit coupling or phonons, as the bare bands' conductivity masses, averaged over each edge's carriers at 300 K", "program": "Our DFT code and BoltzTraP2 26.3.1", "known_error": "We have no test on bands as narrow as its holes', whose masses depend strongly on the functional, and whose real carriers often hop as small polarons, while in our tests the electrons' masses of 12 semiconductors were 8% off HSE06's."}, "notes": ["A carrier's mass is the harmonic mean over directions.", "The distance to the next band is the least at one k-point, among the states within 0.1 eV of the edge.", "Spin–orbit coupling on its heavy atoms can change the masses markedly.", "Coordinates of k are in the reciprocal axes of the conventional cell.", "The remaining notes are on the crystal's structure and ground state.", "The gap in r²SCAN is typically 20 to 30% too narrow, by our tests."], "values": {"electron_mass_mₑ": 2.2, "electron_masses_by_direction_mₑ": {"in the ab plane": 4.2, "along c": 1.2}, "electron_density_of_states_mass_mₑ": 4.6, "effective_density_of_conduction_states_at_300_K_per_cm3": 2.5e+20, "conduction_bottom_at": "Γ", "distance_to_the_next_conduction_band_eV": 1.88, "hole_mass_mₑ": 4.1, "hole_masses_by_direction_mₑ": {"in the ab plane": 3.5, "along c": 6.9}, "hole_density_of_states_mass_mₑ": 13, "effective_density_of_valence_states_at_300_K_per_cm3": 1.2e+21, "valence_top_at": "near k = (0.08, 0.2, 1.24)", "distance_to_the_next_valence_band_eV": 0.04}, "structure": {"cell": {"a": 5.945, "c": 14.745}, "sites": [["Tl", "3a", 0, 0, 0], ["Bi", "3a", 0, 0, 0.22], ["Bi", "3a", 0, 0, 0.7241], ["In", "3a", 0, 0, 0.5068], ["O", "9b", 0.0315, 0.613, 0.7839], ["O", "9b", 0.0403, 0.2844, 0.6158]], "relaxed_in": "r²SCAN", "starting_structure": "a calculated one from the Alexandria database"}, "ground_state": {"method": "r²SCAN", "program": "our DFT code", "energy_above_hull_meV_per_atom": 35, "magnetic_order": "none"}, "repeats": [{"of": "a calculation of effective masses", "report": ["Carrier masses, on the structure that our DFT code relaxed, by BoltzTraP2 on VASP's bands in r²SCAN without spin–orbit coupling, whose gap is 2.51 eV. They are averaged over the carriers in all of a band edge's valleys at 300 K, with one relaxation time. Below, k is in the reciprocal axes of the conventional cell.", "Electrons, whose edge lies at Γ: 4.14 mₑ in the ab plane and 1.17 along c, with a harmonic mean of 2.24. Their density-of-states mass, with all bands and valleys, is 4.68 mₑ. At the edge's own wavevector, the next band lies 2.50 eV higher. Among the states within 0.1 eV of the edge, that vertical distance falls to about 1.88 eV.", "Holes, whose edge lies at a point near k = (0.08, 0.2, 1.24): 3.45 mₑ in the ab plane and 7.00 along c, with a harmonic mean of 4.15. Their density-of-states mass, with all bands and valleys, is 12.6 mₑ. At the edge's own wavevector, the next band lies 0.08 eV lower. Among the states within 0.1 eV of the edge, that vertical distance falls to about 0.04 eV.", "Each run chooses its own uniform k-mesh, which here has 343 points, so part of any difference from another run may be the mesh's."], "run_times": {"this_calculation": ["BoltzTraP2, band interpolation and Boltzmann transport (10 atoms, 3 bands, 570 irreducible k-points): 8 s on 4 vCPUs (AMD EPYC)."]}}], "run_times": {"this_property": ["Our DFT code, r²SCAN single point with band energies, 2 runs (10 atoms, 4×4×4 k-mesh): 8 s (bands at 2 k-points) and 25 s (bands at 60 k-points) on 4 vCPUs (Intel Xeon).", "Our DFT code, r²SCAN single point with band energies, 4 runs (10 atoms, 4×4×4 k-mesh): from 11 s (bands at 286 k-points) to 28 s (bands at 320 k-points) on 16 vCPUs, summing to 71 s.", "BoltzTraP2, band interpolation and Boltzmann transport (10 atoms, 3 bands, 570 irreducible k-points): 7 s on 4 vCPUs (AMD EPYC).", "Together these used 22 vCPU-minutes."]}}